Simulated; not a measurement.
{"formula": "NaAs", "space_group": "P2_1/c", "property": "band gap", "method": {"name": "HSE06, without phonons or spin–orbit coupling, but for the values that name the coupling", "program": "dft", "known_error": "In our tests on 150 semiconductors to which it gave 1 to 4 eV, HSE06 missed the measured gap by 0.3 eV on average, and was up to about 1 eV too narrow in ionic ones."}, "notes": ["HSE06's band edges were sought on its k-mesh, at points where the ground state's bands lie at or near their edges, and where its own levels pointed to a narrower gap. So a place that symmetry doesn't fix is usually taken from those bands, and is only rough.", "Coordinates of k are in the reciprocal axes of the conventional cell."], "structure": {"cell": {"a": 6.226, "b": 5.848, "c": 11.52, "beta": 116.74}, "sites": [["Na", "4e", 0.2193, 0.11, 0.3301], ["Na", "4e", 0.2348, 0.6627, 0.5323], ["As", "4e", 0.3138, 0.161, 0.619], ["As", "4e", 0.3188, 0.6068, 0.2888]], "relaxed_in": "r²SCAN", "starting_structure": "a calculated one from the Materials Project"}, "values": {"band_gap_eV": 1.19, "gap_type": "indirect", "valence_top_at": "near k = (0.17, 0.12, 0.1)", "conduction_bottom_at": "near k = (0.27, 0, −0.06)", "least_direct_gap_eV": 1.23, "least_direct_gap_at": "near k = (0.24, 0, 0.01)", "band_gap_with_spin_orbit_eV": 1.19}, "ground_state": {"method": "r²SCAN", "program": "dft", "energy_above_hull_meV_per_atom": 0, "band_gap_eV": 0.9, "magnetic_order": "none"}, "notes_on_the_results": {"notes": ["At their nearest, the two edges' k-points lie 0.17 Å⁻¹ apart.", "Spin–orbit coupling doesn't change the gap in r²SCAN on this structure, and so is taken not to change HSE06's."]}, "run_times": {"this_property": ["HSE06 single point with band energies (16 atoms, 48 k-points, bands at 8 k-points): 34 s on 32 vCPUs (AMD EPYC).", "r²SCAN+SOC single point with band energies (16 atoms, 48 k-points, with a search for the band edges over many further k-points): 18 s on 16 vCPUs (AMD EPYC).", "Together these used 23 vCPU-minutes.", "Of these, the runs added for a study of the band edges with spin–orbit coupling (methods run: r²SCAN+SOC) used 4.8 vCPU-minutes.", "A calculation may also rest on runs that weren't added for it."]}}